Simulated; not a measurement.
{"formula": "Ti2CuGa", "space_group": "P4/mmm", "property": "orbital make-up of the electronic states", "method": {"name": "r²SCAN, with Löwdin's projections of the states", "program": "our DFT code", "known_error": "In our tests on 61 crystals, our DFT code and VASP agreed within 0.05 eV on a centre and 1 point on a share nine times in ten, but another choice of orbitals often changes a share by 10 to 60% of itself, and typically moves a centre by 0.1 eV, or by 0.3 for an early metal's d and 0.7 for a metal's p."}, "notes": ["Our DFT code projects the states on free atoms' orbitals, made orthogonal by Löwdin's method, and our own script averages over energy, so counts and shares are approximate.", "A shell's centre is the mean energy of the middle 80% of its filled states, over all its element's atoms, and its marks are the means around their 10% and 90% points. Its count includes its share of the bonds, so a formally empty shell has one too.", "Energies are from the Fermi level, and states are counted down to −12 eV, or −17 for Ti 3d, Ga 4s and Ga 4p. A shell may have gaps between its marks, so its centre is a mean and needn't be a level. Weight in a distant band can pull a mark far out, and the centre too.", "Densities of states are of both spins, and are converged to about 5%, except beside narrow peaks and in dips. Those at the Fermi level are averaged over about 0.1 eV, so beside a steep edge they take in its tail.", "The rest of the states lies in shells that aren't named, such as most elements' outer s, or in no orbital, as between the atoms. Most metals' empty p shells aren't projected on, so their neighbours' counts and shares take in part of that weight.", "The remaining notes are on the crystal's structure and ground state.", "r²SCAN can give a metal moments that are too large, or that the real one lacks, and can choose the wrong order."], "caution": "The crystal's structure or ground state is in some doubt; see the notes after the results.", "values": {"filled_shells": {"Ti 3d": {"electrons_per_atom": 3.0, "centre_eV": -1.71, "lower_mark_eV": -4.4, "upper_mark_eV": -0.3}, "Cu 3d": {"electrons_per_atom": 9.6, "centre_eV": -3.39, "lower_mark_eV": -4.1, "upper_mark_eV": -2.4}, "Ga 4s": {"electrons_per_atom": 1.1, "centre_eV": -7.01, "lower_mark_eV": -9.8, "upper_mark_eV": -3.2}, "Ga 4p": {"electrons_per_atom": 2.5, "centre_eV": -3.36, "lower_mark_eV": -7.7, "upper_mark_eV": -1.2}}, "states_at_the_fermi_level_per_eV_per_atom": 0.62, "mean_states_per_eV_per_atom_in_ranges_from_the_fermi_level": {"−1.5 to 0 eV": 0.73, "−0.3 to 0 eV": 0.6, "0 to 0.3 eV": 0.63, "0 to 1.5 eV": 0.76}, "shares_at_the_fermi_level_percent": {"Ti 3d": 76, "Ga 4p": 7, "Cu 3d": 6, "Ga 4s": 1, "the rest": 10}, "states_at_the_fermi_level_per_eV_per_atom_of_its_element": {"Ti 3d": 0.95, "Cu 3d": 0.15, "Ga 4s": 0.018, "Ga 4p": 0.17}}, "structure": {"cell": {"a": 2.792, "c": 7.65}, "sites": [["Ti", "2g", 0, 0, 0.239], ["Cu", "1c", 0.5, 0.5, 0], ["Ga", "1d", 0.5, 0.5, 0.5]], "relaxed_in": "r²SCAN", "starting_structure": "a calculated one from the Alexandria database"}, "ground_state": {"method": "r²SCAN", "program": "our DFT code", "energy_above_hull_meV_per_atom": 62, "magnetic_order": "antiferromagnetic"}, "notes_on_the_results": {"notes": ["Within 1.5 eV of the Fermi level the density of states, per eV and atom and averaged over about 0.1 eV, is highest (1.00) at the upper end of that range. Within 1.5 eV of the Fermi level it is lowest (0.51) at the lower end of that range.", "The remaining notes are on the crystal's structure and ground state.", "Another structure of this formula, one from Alexandria in space group P4/mmm too but with its atoms arranged differently, lies 33 meV per atom below the crystal."]}, "run_times": {"this_property": ["Our DFT code, r²SCAN single point with density of states (8 atoms, 507 k-points, 2,645-point k-mesh for the density of states, spin-polarised): 17 s on 16 vCPUs (AMD EPYC)."]}}